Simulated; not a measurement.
{"formula": "Fe6Zn2C", "space_group": "P4/mmm", "property": "relaxed structure and formation energy", "method": {"name": "r²SCAN", "program": "dft", "known_error": "On magnetic metals in our tests, it missed measured formation enthalpies by 0.08 eV per atom and volumes by 2% on average. Its competing phases and elements may have used any of our builds. Put on one zero, their energies agreed within 0.13 meV per atom in nine of ten, but about one magnetic run in fifty ended in another state."}, "notes": ["A learned potential took the relaxation's first steps, and DFT finished it. No distortion of lower symmetry was looked for, except any that an order of spins or orbitals brings, so the crystal may be unstable against one.", "The hull is built from a list of measured and predicted phases of these elements, in the same method. Most of those were relaxed by a learned potential and then loosely by DFT, which in a few left the potential's cell as it was.", "In our tests the cohesive energies of 22 transition metals missed by 0.4 eV per atom on average, and a compound carries its elements' errors in proportion.", "The states at the Fermi level are averaged over about 0.1 eV.", "A label such as Fe1 counts that element's sites, in the structure's order.", "Our list of phases has no other structure of this formula, so none was compared.", "r²SCAN puts the magnetic metals Cr, Fe and Co too low in energy beside many of their compounds, so one that has been made can seem unstable, most of all where that element is among its competing phases. In our tests, the formation energies of CoSb, Co₂P, Zr₂Co, HfCo₂, FeGe, FeSi and Cr₃Si lay about 0.1 to 0.2 eV per atom above measured ones, but those of Pt's alloys with Cr or Fe (CrPt₃, FePt, FePt₃ and Fe₃Pt) lay about as far below.", "r²SCAN can give a metal moments that are too large, or that the real one lacks, and can choose the wrong order."], "structure": {"cell": {"a": 3.878, "c": 6.86}, "sites": [["Fe", "2e", 0, 0.5, 0.5], ["Fe", "2f", 0, 0.5, 0], ["Fe", "2g", 0, 0, 0.2787], ["Zn", "2h", 0.5, 0.5, 0.2532], ["C", "1a", 0, 0, 0]], "relaxed_in": "r²SCAN", "before_relaxation": {"source": "a calculated one, made by putting other elements into a structure from the Materials Project or the Crystallography Open Database and relaxing it with the learned potential PET-OMat", "space_group": "P4/mmm", "cell": {"a": 3.782, "c": 7.125}, "sites": [["Fe", "2e", 0, 0.5, 0.5], ["Fe", "2f", 0, 0.5, 0], ["Fe", "2g", 0, 0, 0.2706], ["Zn", "2h", 0.5, 0.5, 0.2516], ["C", "1a", 0, 0, 0]]}}, "values": {"formation_energy_eV_per_atom": 0.077, "energy_above_hull_meV_per_atom": 87, "cohesive_energy_eV_per_atom": 4.21, "band_gap_eV": 0.0, "states_at_fermi_level_per_eV_per_atom": 0.59, "unenhanced_sommerfeld_coefficient_mJ_per_K2_per_mol_of_atoms": 1.39, "density_g_per_cm3": 7.69, "volume_Å3_per_atom": 11.46, "magnetic_order": "ferromagnetic", "kind_of_order_is_decided_in_this_method": true, "net_moment_μB_per_formula_unit": 14.78, "dimensions_of_bonding": 3, "is_polar": false, "nearest_neighbours_Å": {"Fe–C": 1.91, "Fe–Fe": 2.46, "Fe–Zn": 2.57}, "neighbours": {"Fe1": "8 Fe (4 at 2.46 and 4 at 2.74 Å) and 4 Zn at 2.57 Å [cuboctahedron]", "Fe2": "2 C at 1.94 Å (180° apart), 4 Zn at 2.60 Å and 8 Fe (4 at 2.72 and 4 at 2.74 Å)", "Fe3": "1 C at 1.91 Å, 8 Fe (4 at 2.46 and 4 at 2.72 Å) and 4 Zn at 2.75 Å", "Zn": "12 Fe (4 at 2.57, 4 at 2.60 and 4 at 2.75 Å) [cuboctahedron]", "C": "6 Fe (2 at 1.91 and 4 at 1.94 Å) [CFe₆ octahedron]"}, "shortest_distances_of_other_pairs_Å": {"Zn–Zn": 3.39}, "lowest_mixture_of_other_formulas": [{"formula": "Fe", "share_of_atoms": 0.568}, {"formula": "Fe4Zn9", "space_group": "I-43m", "share_of_atoms": 0.321, "formation_energy_eV_per_atom": -0.031, "structure_is_from": "the Materials Project"}, {"formula": "C", "share_of_atoms": 0.111}], "energy_above_that_mixture_meV_per_atom": 87}, "notes_on_the_results": {"notes": ["The formation energy is relative to ferromagnetic bcc Fe, hcp Zn and graphite."]}, "run_times": {"relaxation_and_ground_state": ["r²SCAN single point, 30 runs: from 4 s (9 atoms, 392 k-points, light settings) to 5.9 min (18 atoms, 486 k-points, spin-polarised) on 4 vCPUs, summing to 16 min.", "r²SCAN relaxation, 3 runs (spin-polarised): from 16 s (9 atoms, 384 k-points, 6 steps) to 2.5 min (18 atoms, 192 k-points, 8 steps) on 4 vCPUs, summing to 3.6 min.", "r²SCAN relaxation (18 atoms, 196 k-points, spin-polarised, 8 steps): 35 s on 16 vCPUs (AMD EPYC).", "r²SCAN relaxation (18 atoms, 200 k-points, spin-polarised, 3 steps): 4 s on one H100 GPU.", "r²SCAN single point (9 atoms, 384 k-points, spin-polarised, light settings): 34 s on 4 vCPUs (AMD EPYC 9R45).", "r²SCAN single point with band energies (9 atoms, 810 k-points, bands at 205 k-points, spin-polarised): 91 s on 4 vCPUs (Intel Xeon Platinum 8259CL).", "Together these used 94 vCPU-minutes and 4 s of an H100."]}}